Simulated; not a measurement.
{"formula": "SiTe2", "space_group": "Ibam", "property": "surface energy and band edges", "of": {"face": "(0 1 0)", "termination": "Te, with Si at 1.26 Å beneath it as cut"}, "method": {"name": "r²SCAN+rVV10 on a slab, with HSE06 for the band edges that are marked so", "program": "dft", "known_error": "In our tests on ten faces, ionisation energies were on average 0.4 eV off in HSE06 and 0.8 in r²SCAN, and up to 1.1 and 1.7 too low (MgO), and seven faces' affinities 0.3 and 0.4 eV off on average, and up to 0.9 and 1.2; the surface energy is untested."}, "notes": ["Layers, chains or molecules can stay where the learned potential left them, with forces under the limit, so the outer atoms' moves are unsure.", "The cut breaks no bond between nearest neighbours.", "The slab is bare and stoichiometric. A learned potential (PET-OMat) chose its cut and starting positions, from which r²SCAN+rVV10 relaxed it, with its middle held. A reconstruction may have been missed.", "The remaining notes are on the crystal's structure and ground state.", "With spin–orbit coupling a gap in r²SCAN+rVV10 is usually too narrow, so it needn't be nearer the real one than the gap without."], "caution": "The crystal's structure or ground state is in some doubt; see the notes after the results.", "values": {"surface_energy_J_per_m2": 0.16, "ionisation_energy_eV": 5.22, "electron_affinity_eV": 4.86, "ionisation_energy_hse06_eV": 5.45, "electron_affinity_hse06_eV": 4.68, "gap_at_face_eV": 0.36, "tensile_surface_stress_averaged_over_directions_N_per_m": 0.0, "outer_atoms_move_out_from_slab_middle_A": {"Te": 0.1}}, "structure": {"cell": {"a": 6.79, "b": 9.488, "c": 6.438}, "sites": [["Si", "4a", 0, 0, 0.25], ["Te", "8j", 0.2185, 0.1326, 0]], "relaxed_in": "r²SCAN+rVV10", "starting_structure": "a guess, made by putting other elements into a known structure and scaling its cell", "slab": {"atoms": 36, "thickness_A": 28.5, "surface_cell": {"a": 6.44, "b": 6.79, "gamma": 90.0}}}, "ground_state": {"method": "r²SCAN+rVV10", "program": "dft", "energy_above_hull_meV_per_atom": 32, "magnetic_order": "none"}, "notes_on_the_results": {"notes": ["The values leave out spin–orbit coupling, which takes the crystal's gap from 0.36 to 0.22 eV, and can move both band edges.", "The remaining notes are on the crystal's structure and ground state.", "The crystal lies 32 meV per atom above another structure of this formula, one built by analogy with a form of SiS₂, in space group P2_1/c, whose strongest bonds, judged by their lengths, form a three-dimensional network.", "In r²SCAN+rVV10, a gap as narrow as this crystal's is often half the real one, or less."]}, "run_times": {"this_property": ["The learned potential PET-OMat, first guess at the structure, which DFT may not use (6 atoms): 8 s on 4 vCPUs (AMD EPYC).", "The learned potential PET-OMat, screening and relaxations of candidate slabs, 3 runs (at most 128 atoms): from 23 s (1 face) to 2.9 min (13 faces) on 16 vCPUs (AMD EPYC), summing to 3.9 min.", "r²SCAN+rVV10 relaxation in a fixed cell, 6 runs (cell with vacuum): from 11 s (18 atoms, 16 k-points, 4 steps) to 48 s (36 atoms, 16 k-points, 2 steps) on 16 vCPUs, summing to 3.2 min.", "r²SCAN+rVV10 single point, 6 runs (cell with vacuum): from 12 s (18 atoms, 25 k-points) to 35 s (42 atoms, 15 k-points) on 16 vCPUs, summing to 2.4 min.", "r²SCAN+rVV10 single point, 6 runs: from 12 s (6 atoms, 150 k-points) to 34 s (30 atoms, 6 k-points, cell with vacuum) on 4 vCPUs (Intel Xeon), summing to 2.5 min.", "r²SCAN+rVV10 single point with band energies, 3 runs (cell with vacuum): from 25 s (24 atoms, 25 k-points, bands at 13 k-points) to 58 s (36 atoms, 25 k-points, bands at 16 k-points) on 16 vCPUs (Intel Xeon), summing to 2.2 min.", "r²SCAN+rVV10 single point with band energies, 2 runs (6 atoms, bands at 1 k-point): 6 s (75 k-points) and 7 s (108 k-points) on 4 vCPUs (Intel Xeon).", "HSE06 single point with band energies (6 atoms, 75 k-points, bands at 3 k-points): 18 s on 16 vCPUs (Intel Xeon).", "HSE06 single point, 3 runs (cell with vacuum): from 43 s (18 atoms, 9 k-points) to 2.5 min (30 atoms, 6 k-points) on 16 vCPUs (Intel Xeon), summing to 4.0 min.", "Together these used 4.5 vCPU-hours.", "These runs were for 3 cuts of its faces together."]}}